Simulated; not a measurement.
{"formula": "Nb3Sb(PO4)6", "space_group": "R3", "property": "orbital make-up of the electronic states", "method": {"name": "r²SCAN, with Löwdin's projections of the states", "program": "our DFT code", "known_error": "In our tests on 61 crystals, our DFT code and VASP agreed within 0.05 eV on a centre and 1 point on a share nine times in ten, but another choice of orbitals often changes a share by 10 to 60% of itself, and typically moves a centre by 0.1 eV, or by 0.3 for an early metal's d and 0.7 for a metal's p."}, "notes": ["Our DFT code projects the states on free atoms' orbitals, made orthogonal by Löwdin's method, and our own script averages over energy, so counts and shares are approximate.", "A shell's centre is the mean energy of the middle 80% of its filled states, over all its element's atoms, and its marks are the means around their 10% and 90% points. Its count includes its share of the bonds, so a formally empty shell has one too.", "What a shell has below the lowest energy that is counted, as in the 2s bands of N, O and F, is left out, so its count can be short.", "Energies are from the valence-band top, and states are counted down to −12 eV, or −17 for Sb 5s. A shell may have gaps between its marks, so its centre is a mean and needn't be a level. Weight in a distant band can pull a mark far out, and the centre too.", "The shares of the highest filled and the lowest empty state are means over any states that are degenerate with them. Those within 0.3 eV can differ, since a flatter band nearby can outweigh that state.", "The rest of the states lies in shells that aren't named, such as most elements' outer s, or in no orbital, as between the atoms. Most metals' empty p shells aren't projected on, so their neighbours' counts and shares take in part of that weight.", "These states are calculated without spin–orbit coupling, which would split Sb 5p.", "The remaining notes are on the crystal's structure and ground state.", "The gap in r²SCAN is typically 20 to 30% too narrow, by our tests."], "values": {"filled_shells": {"Nb 4d": {"electrons_per_atom": 2.5, "centre_eV": -6.02, "lower_mark_eV": -9.6, "upper_mark_eV": -3.2}, "Sb 5s": {"electrons_per_atom": 1.8, "centre_eV": -5.3, "lower_mark_eV": -10.7, "upper_mark_eV": 0.0}, "Sb 5p": {"electrons_per_atom": 1.2, "centre_eV": -6.07, "lower_mark_eV": -8.4, "upper_mark_eV": -2.5}, "P 3p": {"electrons_per_atom": 1.0, "centre_eV": -6.53, "lower_mark_eV": -8.4, "upper_mark_eV": -3.5}, "O 2p": {"electrons_per_atom": 5.0, "centre_eV": -4.33, "lower_mark_eV": -8.1, "upper_mark_eV": -1.9}}, "shares_within_0.3_eV_of_the_valence_band_top_percent": {"O 2p": 49, "Sb 5s": 34, "P 3p": 3, "Nb 4d": 2, "Sb 5p": 2, "the rest": 10}, "shares_within_0.3_eV_of_the_conduction_band_bottom_percent": {"Nb 4d": 69, "O 2p": 20, "P 3p": 4, "the rest": 6}, "shares_of_the_highest_filled_state_percent": {"O 2p": 51, "Sb 5s": 35, "P 3p": 2, "Sb 5p": 2, "Nb 4d": 1, "the rest": 10}, "shares_of_the_lowest_empty_state_percent": {"Nb 4d": 70, "O 2p": 16, "P 3p": 7, "the rest": 6}}, "structure": {"cell": {"a": 8.743, "c": 22.339}, "sites": [["Nb", "3a", 0, 0, 0], ["Nb", "3a", 0, 0, 0.2188], ["Nb", "3a", 0, 0, 0.4984], ["Sb", "3a", 0, 0, 0.7199], ["P", "9b", 0.0005, 0.2842, 0.608], ["P", "9b", 0.024, 0.7451, 0.1081], ["O", "9b", 0.0195, 0.1949, 0.5511], ["O", "9b", 0.0456, 0.851, 0.1655], ["O", "9b", 0.0772, 0.8702, 0.0534], ["O", "9b", 0.0866, 0.8262, 0.7698], ["O", "9b", 0.149, 0.4656, 0.9306], ["O", "9b", 0.1746, 0.4441, 0.3268], ["O", "9b", 0.1642, 0.6868, 0.1142], ["O", "9b", 0.1824, 0.4525, 0.6195]], "relaxed_in": "r²SCAN", "starting_structure": "a calculated one from the Alexandria database"}, "ground_state": {"method": "r²SCAN", "program": "our DFT code", "energy_above_hull_meV_per_atom": 0, "magnetic_order": "none"}, "run_times": {"this_property": ["Our DFT code, r²SCAN single point with density of states (34 atoms, 4×4×4 k-mesh, 8×8×8 k-mesh for the density of states): 93 s on 16 vCPUs (AMD EPYC)."]}}